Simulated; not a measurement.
{"formula": "CoPd3Pt4", "space_group": "I4/mmm", "property": "plasma frequency and Fermi velocity", "method": {"name": "r²SCAN", "program": "The DFT code and BoltzTraP2 26.3.1", "known_error": "In our tests on 28 metals, its plasma frequencies missed the measured ones by 13% in the median and were mostly too high, most of all in the magnets Fe and FeSn, at 1.7 and 2.6 times the measured."}, "notes": ["BoltzTraP2 interpolated the bands from 2669 irreducible k-points. The sums over the Fermi surface are at 300 K, without spin–orbit coupling. The plasma frequency is Drude's, unscreened. All electrons are taken to have one mean free path λ, which isn't calculated. Correlations that make electrons heavier are left out.", "These are the figures of the magnetic order that is given, and can change much with that order.", "The remaining notes are on the crystal's structure and ground state.", "r²SCAN puts the magnetic metals Cr, Fe and Co too low in energy beside many of their compounds, so one that has been made can seem unstable, most of all where that element is among its competing phases.", "r²SCAN can give a metal moments that are too large, or that the real one lacks, and can choose the wrong order."], "values": {"plasma_frequency_eV": 5.73, "rms_fermi_velocity_1e5_m_per_s": 4.67, "resistivity_times_mean_free_path_1e-16_ohm_m2": 8.27, "lowest_plasma_frequency_eV": 4.87, "highest_plasma_frequency_eV": 6.12, "resistivity_times_mean_free_path_along_best_axis_1e-16_ohm_m2": 7.55, "resistivity_times_mean_free_path_along_worst_axis_1e-16_ohm_m2": 10.2, "spin_polarisation_of_current_percent": 14}, "structure": {"cell": {"a": 3.877, "c": 15.713}, "sites": [["Co", "2a", 0, 0, 0], ["Pd", "2b", 0, 0, 0.5], ["Pd", "4e", 0, 0, 0.2519], ["Pt", "8g", 0, 0.5, 0.1212]], "relaxed_in": "r²SCAN", "starting_structure": "a calculated one from the Alexandria database"}, "ground_state": {"method": "r²SCAN", "program": "dft", "energy_above_hull_meV_per_atom": 10, "magnetic_order": "ferromagnetic"}, "notes_on_the_results": {"notes": ["The plasma frequency is 6.12 eV in the ab plane and 4.87 along c, with a root mean square of 5.73.", "The resistivity times λ is 7.55 × 10⁻¹⁶ Ω m² in the ab plane and 10.2 along c, with a harmonic mean of 8.27.", "The mean plasma frequency is 4.33 eV for the majority spin and 3.76 eV for the minority spin, which add in squares. In these sums the two spins have 0.27 and 0.59 states per eV and atom, with root-mean-square velocities of 6.32 and 3.69 × 10⁵ m/s. With one relaxation time, the current's spin polarisation is 14%, in favour of the majority spin."]}, "run_times": {"this_property": ["r²SCAN single point with band energies, 16 runs (8 atoms, 784 k-points, spin-polarised): from 15 s (bands at 65 k-points) to 32 s (bands at 445 k-points) on 16 vCPUs, summing to 6.8 min.", "BoltzTraP2, band interpolation and Boltzmann transport, 5 runs (8 atoms): from 16 s (22 bands, 65 irreducible k-points) to 83 s (23 bands, 2,669 irreducible k-points) on 4 vCPUs (AMD EPYC), summing to 3.0 min.", "Together these used 2.0 vCPU-hours."]}}